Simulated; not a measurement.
{"series": "As on Ga's site in β-Ga2O3, at each charge, as a scatterer of heat", "what_changes": "the charge", "about": "These values are gathered from the members' own records, and the series may have further members that aren't given here. A pair of members is compared in the methods that have both. The methods disagree on it if two put it in opposite orders, each by more than any stated margin, and it's otherwise too close to tell if one is within that margin. Signs are counted likewise. A percentage is null where the mean size is within the margin. Agreement between methods doesn't show that they're right.", "quantities": [{"quantity": "the thermal resistivity that 1e20 defects per cm³ add at 300 K, in m K/kW", "methods_and_checks": ["Each value is from VASP's force constants in that method, our T-matrix for one defect, and phono3py's Boltzmann equation, with our own sum over the three lowest branches. HSE06 and PBEsol take part of their force constants from r²SCAN, so the three aren't independent. Scattering by free carriers is left out, and for dopants that give them the measured added resistivity is typically four times r²SCAN's. For other impurities r²SCAN's is typically off by a factor of 1.6, either way. Both missed our pass mark of 1.5. Defects nearly always lower the conductivity, so the tally of signs says little here."], "members": [{"member": "a charge of +2", "note": "It's at 4i (0.3412, 0, 0.1853).", "r²SCAN": 4.38, "HSE06": 4.72, "PBEsol": 4.51}, {"member": "a charge of 0", "note": "It's at 4i (0.3412, 0, 0.1853).", "r²SCAN": 6.58, "HSE06": 6.91, "PBEsol": 5.72}], "agreement": {"all methods": {"on_each_member's_sign": {"agree": 2, "disagree": 0}, "on_each_pair's_order": {"agree": 1, "disagree": 0}}, "HSE06 against r²SCAN": {"on_each_member's_sign": {"agree": 2, "disagree": 0}, "on_each_pair's_order": {"agree": 1, "disagree": 0}, "mean_difference": 0.335, "mean_absolute_difference_as_percent_of_the_mean_size": 6.1, "mean_absolute_difference_in_changes_between_members_as_percent_of_their_mean_size": 0.5}, "PBEsol against r²SCAN": {"on_each_member's_sign": {"agree": 2, "disagree": 0}, "on_each_pair's_order": {"agree": 1, "disagree": 0}, "mean_difference": -0.365, "mean_absolute_difference_as_percent_of_the_mean_size": 9.0, "mean_absolute_difference_in_changes_between_members_as_percent_of_their_mean_size": 45.0}}}, {"quantity": "the fall in the conductivity, as a mean over directions, at 300 K with 1e20 defects per cm³, in per cent", "methods_and_checks": ["Each value is from VASP's force constants in that method, our T-matrix for one defect, and phono3py's Boltzmann equation, with our own sum over the three lowest branches. HSE06 and PBEsol take part of their force constants from r²SCAN, so the three aren't independent. Scattering by free carriers is left out, and for dopants that give them the measured added resistivity is typically four times r²SCAN's. For other impurities r²SCAN's is typically off by a factor of 1.6, either way. Both missed our pass mark of 1.5. Defects nearly always lower the conductivity, so the tally of signs says little here."], "members": [{"member": "a charge of +2", "note": "It's at 4i (0.3412, 0, 0.1853).", "r²SCAN": 7.7, "HSE06": 7.2, "PBEsol": 7.2}, {"member": "a charge of 0", "note": "It's at 4i (0.3412, 0, 0.1853).", "r²SCAN": 11.1, "HSE06": 10.2, "PBEsol": 9.0}], "agreement": {"margin": 1.0, "all methods": {"on_each_member's_sign": {"agree": 2, "disagree": 0}, "on_each_pair's_order": {"agree": 1, "disagree": 0}}, "HSE06 against r²SCAN": {"on_each_member's_sign": {"agree": 2, "disagree": 0}, "on_each_pair's_order": {"agree": 1, "disagree": 0}, "mean_difference": -0.7, "mean_absolute_difference_as_percent_of_the_mean_size": 7.4, "mean_absolute_difference_in_changes_between_members_as_percent_of_their_mean_size": 11.8}, "PBEsol against r²SCAN": {"on_each_member's_sign": {"agree": 2, "disagree": 0}, "on_each_pair's_order": {"agree": 1, "disagree": 0}, "mean_difference": -1.3, "mean_absolute_difference_as_percent_of_the_mean_size": 13.8, "mean_absolute_difference_in_changes_between_members_as_percent_of_their_mean_size": 47.1}}}, {"quantity": "the guest's mean stiffness against being moved alone, as a change in per cent from that of the atom that it replaces", "methods_and_checks": ["Each value is from VASP's force constants in that method, our T-matrix for one defect, and phono3py's Boltzmann equation, with our own sum over the three lowest branches. HSE06 and PBEsol take part of their force constants from r²SCAN, so the three aren't independent. Scattering by free carriers is left out, and for dopants that give them the measured added resistivity is typically four times r²SCAN's. For other impurities r²SCAN's is typically off by a factor of 1.6, either way. Both missed our pass mark of 1.5."], "members": [{"member": "a charge of +2", "note": "It's at 4i (0.3412, 0, 0.1853).", "r²SCAN": 84.0, "HSE06": 103.0, "PBEsol": 89.0}, {"member": "a charge of 0", "note": "It's at 4i (0.3412, 0, 0.1853).", "r²SCAN": -5.0, "HSE06": 9.0, "PBEsol": -3.0}], "agreement": {"margin": 2.0, "all methods": {"on_each_member's_sign": {"agree": 1, "disagree": 1}, "on_each_pair's_order": {"agree": 1, "disagree": 0}}, "HSE06 against r²SCAN": {"on_each_member's_sign": {"agree": 1, "disagree": 1}, "on_each_pair's_order": {"agree": 1, "disagree": 0}, "mean_difference": 16.5, "mean_absolute_difference_as_percent_of_the_mean_size": 37.1, "mean_absolute_difference_in_changes_between_members_as_percent_of_their_mean_size": 5.6}, "PBEsol against r²SCAN": {"on_each_member's_sign": {"agree": 2, "disagree": 0}, "on_each_pair's_order": {"agree": 1, "disagree": 0}, "mean_difference": 3.5, "mean_absolute_difference_as_percent_of_the_mean_size": 7.9, "mean_absolute_difference_in_changes_between_members_as_percent_of_their_mean_size": 3.4}}}]}